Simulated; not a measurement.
{"formula": "Ag3Au2Zn9", "space_group": "C2/m", "property": "Bader charges", "method": {"name": "r²SCAN, with Bader's analysis of the density", "program": "our DFT code", "known_error": "In our tests on over 100 crystals, our DFT code's and VASP's mean charges of an element differed by 0.01 e in the median, and by about 0.3 e at most, in perchlorates, where our DFT code's match a calculation with all the electrons."}, "notes": ["Sites are numbered by element in the order of the structure's list, and are given only where an element's atoms differ by 0.05 e or more.", "A Bader charge is not an oxidation state: in a salt it's usually smaller, and in an alloy it also counts how the atoms share the space.", "Our own script averages the atoms' charges, and gives any maximum of the density on a bond between two like atoms of a non-metal or metalloid to those atoms.", "Electrons between the atoms, as in an electride, count as an atom's unless the density has a maximum there.", "The values leave out spin–orbit coupling."], "values": {"mean_charges_e": {"Ag": -0.14, "Au": -0.75, "Zn": 0.21}, "charges_of_unlike_sites_e": {"Zn1": 0.41, "Zn2": 0.2, "Zn3": 0.18}, "mean_basin_volumes_Å3": {"Ag": 18.0, "Au": 21.2, "Zn": 13.9}}, "structure": {"cell": {"a": 10.48, "b": 9.941, "c": 4.399, "beta": 104.71}, "sites": [["Ag", "2a", 0, 0, 0], ["Ag", "4i", 0.2666, 0, 0.1451], ["Au", "4h", 0, 0.3488, 0.5], ["Zn", "2b", 0, 0.5, 0], ["Zn", "8j", 0.1365, 0.2653, 0.0726], ["Zn", "8j", 0.1437, 0.1257, 0.5696]], "relaxed_in": "r²SCAN", "starting_structure": "a calculated one from the Alexandria database"}, "ground_state": {"method": "r²SCAN", "program": "our DFT code", "energy_above_hull_meV_per_atom": 66, "magnetic_order": "none"}, "run_times": {"this_property": ["Our DFT code, r²SCAN single point with Bader charges (14 atoms, 432 k-points): 25 s on 16 vCPUs (Intel Xeon)."]}}